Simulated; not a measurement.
{"formula": "Ba3CaMo2O9", "space_group": "C2", "property": "Bader charges", "method": {"name": "r²SCAN+U (U = 2.7 eV on Mo), with Bader's analysis of the density", "program": "our DFT code", "known_error": "In our tests on over 100 crystals, our DFT code's and VASP's mean charges of an element differed by 0.01 e in the median, and by about 0.3 e at most, in perchlorates, where our DFT code's match a calculation with all the electrons."}, "notes": ["Sites are numbered by element in the order of the structure's list, and are given only where an element's atoms differ by 0.05 e or more.", "A Bader charge is not an oxidation state: in a salt it's usually smaller, and in an alloy it also counts how the atoms share the space.", "Our own script averages the atoms' charges, and gives any maximum of the density on a bond between two like atoms of a non-metal or metalloid to those atoms.", "The remaining notes are on the crystal's structure and ground state.", "The gap in r²SCAN+U may be too narrow, but a U on Mo or W can also open a gap in a crystal that is really a metal.", "r²SCAN+U can choose the wrong magnetic order, or give one to a crystal that really has none.", "A U can give moments to a compound with one d electron that really has none, as it does the metal SrVO₃, and VO₂, whose ions really pair.", "With a U, an order of the d orbitals can distort a crystal far more than it really does."], "values": {"mean_charges_e": {"Ba": 1.6, "Ca": 1.56, "Mo": 2.61, "O": -1.28}, "charges_of_unlike_sites_e": {"O1": -1.33, "O2": -1.27, "O3": -1.25, "O4": -1.31, "O5": -1.28}, "mean_basin_volumes_Å3": {"Ba": 22.5, "Ca": 10.7, "Mo": 9.4, "O": 13.4}}, "structure": {"cell": {"a": 10.27, "b": 5.846, "c": 7.241, "beta": 90.74}, "sites": [["Ba", "2a", 0, 0, 0], ["Ba", "4c", 0.1671, 0.4936, 0.3319], ["Ca", "2b", 0, 0.996, 0.5], ["Mo", "4c", 0.1653, 0.4944, 0.8327], ["O", "2a", 0, 0.5008, 0], ["O", "4c", 0.0874, 0.263, 0.6848], ["O", "4c", 0.0919, 0.7333, 0.6954], ["O", "4c", 0.1796, 0.9895, 0.3193], ["O", "4c", 0.2452, 0.2808, 0.0043]], "relaxed_in": "r²SCAN+U (U = 2.7 eV on Mo)", "starting_structure": "a calculated one from the Alexandria database"}, "ground_state": {"method": "r²SCAN+U", "program": "our DFT code", "energy_above_hull_meV_per_atom": 10, "magnetic_order": "antiferromagnetic"}, "notes_on_the_results": {"notes": ["The remaining notes are on the crystal's structure and ground state.", "The crystal's relaxation began in space group P-3m1 with 15 atoms in the primitive cell, and didn't keep that symmetry."]}, "run_times": {"this_property": ["Our DFT code, r²SCAN+U single point with Bader charges (30 atoms, 90 k-points, spin-polarised): 2.1 min on 16 vCPUs (AMD EPYC)."]}}